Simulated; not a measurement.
{"formula": "Co2MnGe", "space_group": "Fm-3m", "property": "relaxed structure and ground state", "method": {"name": "HSEsol", "program": "dft", "in_general": "The crystal is relaxed with density functional theory in a plane-wave PAW code, using HSEsol, a hybrid of PBEsol with a quarter of exact exchange at short range, with spin. DFT starts from a learned potential's guess (PET-MAD or PET-OMat) where that lies near the starting structure, and from the starting structure too where the guess goes far. A few collinear magnetic orders are tried wherever a moment survives, and the relaxation keeps the starting symmetry unless such an order lowers it. All this is at 0 K, for perfectly ordered crystals, without zero-point energy, spin–orbit coupling, a Hubbard U or long-range dispersion forces. Here r²SCAN relaxes each crystal first and searches its magnetic orders. HSEsol then relaxes it again on a coarser k-mesh, and its energy is corrected to the usual mesh by the change that r²SCAN shows between the two. In HSE06, where we tested it, that leaves an error of about 2 meV per atom in an insulator, and up to 20 in a metal. Where both functionals give a crystal no moments and a gap of over 0.15 eV, and r²SCAN shows that the coarser mesh displaces its structure, that is corrected in the same way.", "caveats": ["In a magnetic alloy or element, HSEsol has several states of the d orbitals, and one of lower symmetry may lie below this one. In our tests in HSE06 one did in four of eight such metals, by 0.04 to 0.21 eV per atom. Opposed spins can themselves lower the symmetry and reach such a state, so the difference between the two orders may be off by as much.", "The hcp Co that was compared keeps the crystal's symmetry. In our tests in HSE06, a state of its d orbitals with lower symmetry lay up to 0.11 eV per atom below that, though still above fcc Co.", "HSEsol keeps HSE06's screening length, which HSE06's authors chose partly by its agreement with 13 solids' measured band gaps."]}, "notes": ["In a magnetic alloy or element, HSEsol has several states of the d orbitals, and one of lower symmetry may lie below this one. In our tests in HSE06 one did in four of eight such metals, by 0.04 to 0.21 eV per atom. Opposed spins can themselves lower the symmetry and reach such a state, so the difference between the two orders may be off by as much.", "HSEsol began from r²SCAN's result, and ran on a coarser k-mesh. Its energy is corrected to the usual mesh by the change that r²SCAN shows between the two, which in a metal leaves it uncertain by 5 to 20 meV per atom.", "The hcp Co that was compared keeps the crystal's symmetry. In our tests in HSE06, a state of its d orbitals with lower symmetry lay up to 0.11 eV per atom below that, though still above fcc Co."], "structure": {"cell": {"a": 5.656}, "sites": [["Co", "8c", 0.25, 0.25, 0.25], ["Mn", "4a", 0, 0, 0], ["Ge", "4b", 0.5, 0.5, 0.5]], "relaxed_in": "HSEsol", "starting_structure": "a calculated one from the Materials Project", "before_relaxation": {"space_group": "Fm-3m", "cell": {"a": 5.686}, "sites": [["Co", "8c", 0.25, 0.25, 0.25], ["Mn", "4a", 0, 0, 0], ["Ge", "4b", 0.5, 0.5, 0.5]]}}, "values": {"volume_Å3_per_atom": 11.31, "density_g_per_cm3": 9.01, "formation_energy_eV_per_atom": -0.236, "band_gap_eV": 0.0, "magnetic_order": "ferromagnetic", "net_spin_moment_μB_per_formula_unit": 5.33, "largest_atomic_spin_moment_μB": 3.49}, "notes_on_the_results": {"notes": ["Relaxed Co₂MnGe: space group Fm-3m, 4 atoms in the primitive cell, 11.31 Å³ per atom, 9.01 g/cm³", "Neighbours: Co has 4 Ge at 2.45 Å, 4 Mn at 2.45 Å and 6 Co at 2.83 Å. Mn has 8 Co at 2.45 Å and 6 Ge at 2.83 Å. Ge has 8 Co at 2.45 Å and 6 Mn at 2.83 Å. The shortest Mn–Mn distance is 4.00 Å and Ge–Ge 4.00 Å.", "Formation energy: −0.236 eV per atom, from ferromagnetic fcc Co (space group Fm-3m; HSEsol puts this form 172 meV per atom lower than hcp Co), antiferromagnetic δ-Mn (space group Im-3m, not its usual form) and Ge (space group Fd-3m).", "Magnetism: undecided, since HSEsol can't rank its best parallel and opposed orders. The results here are for the one that is ferromagnetic, with a net moment of 5.33 μB per formula unit (μ₀M = 1.373 T). The moments within atomic spheres, whose radii are about 0.4 of each atom's shortest bond and so grow with it, are Co 1.12, Mn 3.49, Ge −0.11 μB. r²SCAN searched the magnetic orders from eight collinear starts, and its best with opposed spins was then relaxed in HSEsol too. In HSEsol that lies 23 meV per Co or Mn atom above parallel spins, give or take 27 on these k-meshes, which is too little to rank them. In r²SCAN itself, the best order with opposed spins lies 150 meV per Co or Mn atom above parallel spins.", "r²SCAN had relaxed the crystal to 11.49 Å³ per atom.", "Band gap (HSEsol): none, so it is a metal."]}, "run_times": {"this_calculation": ["r²SCAN single point, 13 runs (spin-polarised): from 3 s (4 atoms, 8×8×8 k-mesh) to 42 s (8 atoms, 432 k-points, light settings) on 4 vCPUs, summing to 4.4 min.", "r²SCAN relaxation, 4 runs (spin-polarised): from 7 s (4 atoms, 9×9×9 k-mesh, 5 steps) to 23 s (8 atoms, 500 k-points, 5 steps) on 4 vCPUs, summing to 64 s.", "r²SCAN relaxation (4 atoms, 17×17×17 k-mesh, spin-polarised, 4 steps): 8 s on 16 vCPUs (AMD EPYC).", "r²SCAN single point, 3 runs (spin-polarised, light settings): from 29 s (4 atoms, 9×9×9 k-mesh) to 5.5 min (8 atoms, 432 k-points) on 4 vCPUs (Intel Xeon), summing to 7.0 min.", "HSEsol single point, 6 runs (spin-polarised): from 45 s (4 atoms, 8×8×8 k-mesh) to 3.5 min (8 atoms, 256 k-points) on 16 vCPUs, summing to 10 min.", "HSEsol relaxation, 2 runs (spin-polarised, 4 steps): 2.0 min (4 atoms, 8×8×8 k-mesh) and 6.3 min (8 atoms, 256 k-points) on 16 vCPUs (AMD EPYC).", "Together these used 5.8 vCPU-hours."]}}